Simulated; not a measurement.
{"property": "formation energy and charge levels of a defect in a 2D semiconductor or insulator", "host": "monolayer h-BN (honeycomb)", "formula": "BN", "defect": "Cu on a site of B beside O on a site of N", "symbol": "Cu_B–O_N", "series": ["Atoms on a site of B, beside O on a site of N, in monolayer h-BN, with what is put in changing", "Monolayers with Cu on the site of a cation beside O on the site of an anion, with the host changing"], "method": "Plane-wave PAW DFT in our DFT code, on a free-standing monolayer that repeats only in its plane, with no symmetry and no vibrations. r²SCAN+rVV10 made 67 rough relaxations in a cell of 50 sites at one k-point, from different sites, remade bonds, random moves and net spins, and from the lowest neutral shapes among 120 relaxations in a learned potential. The search had no starts from the learned potential PET-MAD. In 3,051 other cases its starts gave a neutral form over 0.1 eV (4% of a typical gap) below the other first starts' in 1.0%, and such a form of another defect in 2.4%. That test covered only neutral states. r²SCAN+rVV10 relaxed the lowest few at each charge in the main cell of 162 sites at Γ, and HSE06, which has no dispersion here, relaxed the lowest few of those, and each charge's shape at the next. r²SCAN+rVV10 also tried HSE06's lowest. rev-vdW-DF2 relaxed only r²SCAN+rVV10's lowest, or failing that HSE06's. Each of these three functionals has its own lattice, which is held. Forces were brought under 0.025 eV/Å. The charges from −2 to +2 were tried. The screened hybrid is a single point on HSE06's structure. It is r²SCAN with a share of exact exchange that follows the sheet's calculated screening, from 18% at short range to 100% at long range. Spin–orbit coupling is only in the values that name it, which are single points with any moment along the normal. Each listed charge's lowest state in the main cell was tested by our DFT code's search for lower electronic states. A charged cell is corrected to a lone defect by our own form of the dielectric-slab correction (after Komsa and others, Phys. Rev. X 4, 031044), with r²SCAN+rVV10's static polarisabilities and the far atoms' potentials.", "lab_check_and_known_error": "This kind missed its lab check for levels, sites and ionisation energies, and passed it for the type of doping. The levels were measured by tunnelling in Mo and W dichalcogenides on substrates, while these sheets are free, and are themselves uncertain by 0.1 to 0.35 eV. With spin–orbit shifts added, HSE06's one-electron levels missed 21 measured depths by 0.30 eV on average (14% of the gap, against a mark of 10%), mostly by being shallower, and ordered 87% of clearly different pairs rightly. Its charge transition levels missed 12 by 0.29 eV (15%), the screened hybrid's by 0.27 (14%), and both ordered only 55% rightly. HSE06 had the measured type of doping in 24 of 26 cases, and the site, shape or spin in 10 of 14, some of them measured on thicker crystals, and two hosts' ionisation energies missed by 3% on average. Before doubtful measurements were set aside those were 25 of 29, 10 of 15 and, for three hosts, 6%. No formation energy was checked against a measurement. In r²SCAN+rVV10, and mostly in Mo and W dichalcogenides, a cell about twice as large moved formation energies and levels by 0.02 eV on average (under 1% of the mean energy or gap), though a shallow carrier's can move by 0.2. In that functional VASP repeated 49 formation energies to 0.02 eV on average (0.7% of their mean size), and 99 levels to under 0.01 eV (0.3% of the gap). In 59 cases from across this kind, a search with three times the starts found an HSE06 state that was over 0.1 eV lower (4% of a typical gap) at 10 of 195 charges, by up to 0.85 eV, though at none in a Mo or W dichalcogenide.", "definitions": "A defect counts as named while its guests stay near their sites and no other atom leaves its own by most of a bond. Other defects of the same atoms, such as swaps, weren't searched in full. Charge transition levels are thermodynamic, between the lowest shapes and spins found at each charge, and include the weakly screened energy of charging a sheet in vacuum. Of the band gaps, only the screened hybrid's and G₀W₀'s have that energy too, so a level just beyond another method's edge (a negative depth) can be inside a free sheet's gap. The screened hybrid's depths can be a few tenths of an eV too large, as its gap is mostly wider than G₀W₀'s and lacks spin–orbit coupling. A substrate or a dielectric would narrow the gap, and make donors and acceptors shallower. A carrier spreads over the cell if its mean weight on the outer half of the atoms is over 60% of that on all. A charge that is only such a carrier isn't counted, and a method that doesn't hold a charge has no value for its levels. A defect that is positive at mid-gap acts as a donor, and one that is negative as an acceptor, while a neutral one may still be a deep trap. There two charges are given where a level lies within 0.1 eV, and a neutral defect's spread carrier counts as given up. The screening length is 2π times the in-plane polarisability. One-electron levels are Kohn–Sham eigenvalues above that method's valence band, aligned by the far atoms with no charge correction. They're among the ten bands on either side of the last filled one, less those that spread over the cell. Without spin or spin–orbit coupling each holds two electrons. HSE06's solid reservoirs have r²SCAN+rVV10's cells, which are scaled to its own minimum unless they hold layers, chains or molecules. In a limit that is rich in one of the host's elements, the monolayer sets the other's, and no further compound is considered. A method in which the monolayer is unstable against its elements has no such limits. Heights count from the bent sheet, and nearest atoms are in Å from the defect's middle, with z along the normal. Moments are Hirshfeld's. A small v is a vacancy.", "notes": ["The bottom of this sheet's conduction band is a weakly bound state near the vacuum level, so depths from it are less sure.", "Cu_B–O_N(+1) has opposed moments in HSE06, which favours them, so it may be a broken-symmetry stand-in for the true spin state. Its largest moment is 0.4 μB there, and 0.2 in r²SCAN+rVV10.", "Cu_B–O_N(+1) bends or strains the whole cell, so its energy depends on the cell's size.", "Cu_B–O_N(-1) bends or strains the whole cell, so its energy depends on the cell's size.", "At the charge +2, r²SCAN+rVV10 didn't hold a further hole at the defect.", "At the charge -2, r²SCAN+rVV10 didn't hold a further electron at the defect."], "host_values": {"lattice_constants_Å": {"HSE06": [2.495], "r²SCAN+rVV10": [2.499], "rev-vdW-DF2": [2.509]}, "bonds_in_HSE06_Å": {"B–N": [1.44]}, "band_gap_eV": {"HSE06": 5.67, "screened hybrid": 7.72, "r²SCAN+rVV10": 5.21, "rev-vdW-DF2": 4.36, "r²SCAN+rVV10 with spin–orbit coupling": 5.21, "G₀W₀ from r²SCAN, on HSE06's structure": 7.34}, "valence_band_from_the_vacuum_eV": {"HSE06": -6.57, "screened hybrid": -7.85, "r²SCAN+rVV10": -6.04, "rev-vdW-DF2": -5.97, "r²SCAN+rVV10 with spin–orbit coupling": -6.04}, "static_screening_length_in_r²SCAN+rVV10_Å": 8.6, "formation_energy_eV_per_formula_unit": {"HSE06": -2.67, "r²SCAN+rVV10": -2.69, "rev-vdW-DF2": -2.55}}, "formation_energy_when_neutral_eV": {"caution": "Some of these results are doubtful; see the notes after them.", "from fcc Cu, O₂ gas, α-B and N₂ gas": {"HSE06": 4.19, "r²SCAN+rVV10": 4.36, "rev-vdW-DF2": 4.19}, "on the two limits": "They are lower bounds, since a guest's own compounds with the host's elements may form first, which can raise them by several eV.", "B-rich, with Cu from fcc Cu and O from O₂ gas": {"HSE06": 1.52, "r²SCAN+rVV10": 1.67, "rev-vdW-DF2": 1.64}, "N-rich, with Cu from fcc Cu and O from O₂ gas": {"HSE06": 1.52, "r²SCAN+rVV10": 1.67, "rev-vdW-DF2": 1.64}, "notes_on_the_results": {"caution": ["The defect bends or strains the whole cell, so its energies depend on the cell's size, and a substrate would change them."]}}, "energy_to_part_it_into_its_two_neutral_defects_eV": {"HSE06": 5.14, "r²SCAN+rVV10": 4.61, "rev-vdW-DF2": 4.63}, "charge_with_the_Fermi_level_at_mid_gap": {"HSE06": "0", "screened hybrid": "0", "r²SCAN+rVV10": "0", "rev-vdW-DF2": "0"}, "charges_stable_within_the_gap": {"HSE06": [0, -1], "screened hybrid": [1, 0, -1]}, "charge_transition_levels": [{"transition": "(+1/0)", "from_the_vacuum_eV": {"HSE06": -6.76, "screened hybrid": -6.86, "r²SCAN+rVV10": -6.37, "rev-vdW-DF2": -6.31, "r²SCAN+rVV10 with spin–orbit coupling": -6.37}, "above_the_valence_band_eV": {"HSE06": -0.19, "screened hybrid": 0.99, "r²SCAN+rVV10": -0.33, "rev-vdW-DF2": -0.34, "r²SCAN+rVV10 with spin–orbit coupling": -0.33}, "below_the_conduction_band_eV": {"HSE06": 5.86, "screened hybrid": 6.73, "r²SCAN+rVV10": 5.53, "rev-vdW-DF2": 4.7, "r²SCAN+rVV10 with spin–orbit coupling": 5.53}}, {"transition": "(0/-1)", "from_the_vacuum_eV": {"HSE06": -2.59, "screened hybrid": -2.56, "r²SCAN+rVV10": -2.51, "rev-vdW-DF2": -2.93, "r²SCAN+rVV10 with spin–orbit coupling": -2.51}, "above_the_valence_band_eV": {"HSE06": 3.98, "screened hybrid": 5.29, "r²SCAN+rVV10": 3.53, "rev-vdW-DF2": 3.04, "r²SCAN+rVV10 with spin–orbit coupling": 3.53}, "below_the_conduction_band_eV": {"HSE06": 1.69, "screened hybrid": 2.43, "r²SCAN+rVV10": 1.68, "rev-vdW-DF2": 1.32, "r²SCAN+rVV10 with spin–orbit coupling": 1.68}}], "agreement_of_the_methods": "HSE06, r²SCAN+rVV10 and rev-vdW-DF2 agree on the sign of the formation energy from the elements, and span 0.17 eV, or 4% of the largest. HSE06, screened hybrid, r²SCAN+rVV10 and rev-vdW-DF2 agree on its charge at mid-gap. From the vacuum, the 4 functionals' (+1/0) levels span 0.55 eV, or 10% of HSE06's gap. From the vacuum, the 4 functionals' (0/-1) levels span 0.42 eV, or 7% of HSE06's gap.", "states": [{"charge": 1, "method": "HSE06", "net_spin_μB": 0, "structure": "One Cu lies 1.14 Å along the normal and 0.07 Å sideways from a site of B, with 2 N at 1.80 Å and 1 O at 2.02 Å. One O lies 0.25 Å along the normal and 0.19 Å sideways from a site of N, with 2 B at 1.41 Å and 1 Cu at 2.02 Å. The two sites are 1.44 Å apart. The sheet bends by 0.7 Å across the cell. The Cu and the O are 2.01 Å apart.", "largest_moments_μB": ["N 0.36", "N -0.35"], "Bader_charges_e": ["Cu +1.00", "O -1.59"], "one_electron_levels_in_the_gap_eV": {"HSE06": ["0.95: up, empty, 56% on N, 32% on Cu, 10% on B", "3.83: up, empty, 68% on Cu, 15% on N, 10% on B, 6% on O", "5.52: up, empty, 74% on B, 22% on N", "5.57: up, empty, 71% on B, 24% on N", "0.92: down, empty, 57% on N, 31% on Cu, 10% on B", "3.82: down, empty, 68% on Cu, 15% on N, 10% on B, 6% on O", "5.53: down, empty, 75% on B, 22% on N", "5.57: down, empty, 70% on B, 24% on N"], "r²SCAN+rVV10 with spin–orbit coupling": ["0.14 (×2): empty", "3.28 (×2): empty", "4.84 (×2): empty", "4.90 (×2): empty", "5.11 (×2): empty", "5.15 (×2): empty"]}, "charge_correction_eV": 0.92, "nearest_atoms": ["Cu 0.00 -0.59 1.77", "O 0.00 1.11 0.69", "B -1.25 1.72 0.45", "B 1.25 1.72 0.45", "N 1.40 -1.36 0.95", "N -1.41 -1.36 0.95", "N -1.25 3.12 0.24", "N 1.25 3.12 0.24", "N 2.46 0.93 0.46", "N -2.46 0.93 0.46", "B 2.52 -0.52 0.56", "B -2.52 -0.52 0.56", "B 1.27 -2.75 0.59", "B -1.27 -2.75 0.59", "B 0.00 3.84 0.18", "N 0.00 -3.43 0.50"], "next_states_found": [{"higher_by_eV": {"HSE06": 0.17}, "net_spin_μB": 2, "structure": "One Cu lies 1.08 Å along the normal from a site of B, with 2 N at 1.82 Å and 1 O at 1.92 Å. One O lies 0.21 Å along the normal and 0.16 Å sideways from a site of N, with 2 B at 1.42 Å and 1 Cu at 1.92 Å. The two sites are 1.44 Å apart. The sheet bends by 0.7 Å across the cell. The Cu and the O are 1.92 Å apart."}]}, {"charge": 0, "method": "HSE06", "net_spin_μB": 1, "structure": "One Cu lies 1.14 Å along the normal and 0.07 Å sideways from a site of B, with 2 N at 1.80 Å and 1 O at 2.08 Å. One O lies 0.21 Å along the normal and 0.20 Å sideways from a site of N, with 2 B at 1.40 Å and 1 Cu at 2.08 Å. The two sites are 1.44 Å apart. The sheet bends by 0.8 Å across the cell. The Cu and the O are 2.09 Å apart.", "largest_moments_μB": ["Cu 0.59", "N 0.16", "N 0.16"], "Bader_charges_e": ["Cu +0.96", "O -1.61"], "one_electron_levels_in_the_gap_eV": {"HSE06": ["0.07: up, filled, 86% on N, 11% on B", "0.38: up, filled, 71% on N, 16% on Cu, 13% on B", "4.60: up, empty, 66% on Cu, 16% on N, 12% on B, 6% on O", "0.24: down, filled, 76% on N, 11% on B, 11% on Cu", "3.25: down, empty, 57% on Cu, 34% on N, 8% on B", "4.77: down, empty, 64% on Cu, 17% on N, 13% on B, 6% on O"], "r²SCAN+rVV10 with spin–orbit coupling": ["0.09: filled", "0.18 (×2): filled", "0.23: filled", "0.66: filled", "0.75: filled", "2.09: empty", "3.94: empty", "4.16: empty"]}, "nearest_atoms": ["Cu 0.00 -0.60 -1.87", "O 0.00 1.12 -0.69", "B -1.25 1.70 -0.48", "B 1.25 1.70 -0.48", "N 1.43 -1.35 -1.07", "N -1.43 -1.35 -1.07", "N -1.25 3.11 -0.26", "N 1.25 3.11 -0.26", "N 2.47 0.92 -0.52", "N -2.47 0.92 -0.52", "B 2.52 -0.55 -0.64", "B -2.52 -0.55 -0.65", "B 1.29 -2.72 -0.74", "B -1.29 -2.72 -0.75", "B 0.00 3.83 -0.20", "N 0.00 -3.42 -0.70"]}, {"charge": -1, "method": "HSE06", "net_spin_μB": 0, "structure": "One Cu lies 1.25 Å along the normal and 0.12 Å sideways from a site of B, with 2 N at 1.85 Å and 1 O at 2.37 Å. One O lies 0.10 Å along the normal and 0.11 Å sideways from a site of N, with 2 B at 1.38 Å and 1 Cu at 2.37 Å. The two sites are 1.44 Å apart. The sheet bends by 0.9 Å across the cell. The Cu and the O are 2.38 Å apart.", "Bader_charges_e": ["Cu +0.55", "O -1.63"], "one_electron_levels_in_the_gap_eV": {"HSE06": ["0.05: filled, 79% on N, 16% on B, 5% on Cu", "0.18: filled, 82% on N, 14% on B", "0.42: filled, 66% on N, 22% on Cu, 11% on B", "0.61: filled, 62% on N, 27% on Cu, 10% on B", "1.51: filled, 95% on Cu", "1.82: filled, 77% on Cu, 16% on N, 7% on B", "1.99: filled, 65% on Cu, 26% on N, 7% on B", "2.28: filled, 83% on Cu, 10% on N", "3.24: filled, 60% on Cu, 32% on N, 8% on B"], "r²SCAN+rVV10 with spin–orbit coupling": ["0.07 (×2): filled", "0.19 (×2): filled", "0.46 (×2): filled", "0.73 (×2): filled", "2.27 (×2): filled", "2.51 (×2): filled", "2.59 (×2): filled", "2.93 (×2): filled", "3.59 (×2): filled"]}, "charge_correction_eV": 0.92, "nearest_atoms": ["Cu 0.00 -0.60 -2.05", "O 0.00 1.08 -0.37", "B -1.24 1.68 -0.38", "B 1.24 1.68 -0.38", "N 1.54 -1.28 -1.27", "N -1.54 -1.28 -1.27", "N -1.25 3.13 -0.27", "N 1.25 3.13 -0.27", "N -2.48 0.95 -0.47", "N 2.48 0.95 -0.46", "B 2.54 -0.53 -0.68", "B -2.55 -0.53 -0.69", "B 1.32 -2.62 -0.88", "B -1.32 -2.62 -0.89", "B 0.00 3.84 -0.23", "N 0.00 -3.33 -0.85"]}], "run_times": ["r²SCAN+rVV10 single point in our DFT code (50 atoms): 9 s on 4 vCPUs (AMD EPYC).", "r²SCAN+rVV10 rough relaxations of the search, up to eight in turn, in our DFT code, 16 runs (50 atoms): 30 to 6,377 s each on 4 vCPUs (AMD EPYC 9755).", "relaxations with a learned potential, and not DFT (50 atoms): 6 s on one shared H100.", "r²SCAN+rVV10 single point in our DFT code, 5 runs (162 atoms): 28 to 188 s each on 16 vCPUs (AMD EPYC, AMD EPYC 9755).", "r²SCAN+rVV10 relaxation in our DFT code, 7 runs (162 atoms): 186 to 2,910 s each on 16 vCPUs (AMD EPYC 9755, Intel Xeon 6975P-C, Intel Xeon Platinum 8488C).", "HSE06 single point in our DFT code (162 atoms): 16 s on one H200.", "HSE06 relaxation in our DFT code, 7 runs (162 atoms): 18 to 30 s each on one H100.", "HSE06 search for a lower electronic state in our DFT code, 3 runs (162 atoms): 37 to 39 s each on one H100.", "r²SCAN+rVV10 search for a lower electronic state in our DFT code, 3 runs (162 atoms): 310 to 1,426 s each on 16 vCPUs (AMD EPYC 9755).", "screened hybrid single point in our DFT code (162 atoms): 33 s on one H200.", "screened hybrid single point with a search for a lower electronic state in our DFT code, 3 runs (162 atoms): 49 to 112 s each on one H100.", "rev-vdW-DF2 single point in our DFT code (162 atoms): 27 s on 16 vCPUs (AMD EPYC).", "rev-vdW-DF2 relaxation with a search for a lower electronic state in our DFT code, 3 runs (162 atoms): 229 to 661 s each on 16 vCPUs (AMD EPYC 9755).", "r²SCAN+rVV10 spin–orbit single point in our DFT code (162 atoms): 14 s on one H200.", "r²SCAN+rVV10 spin–orbit single point with a search for a lower electronic state in our DFT code, 3 runs (162 atoms): 19 to 32 s each on one H100."]}